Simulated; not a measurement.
{"formula": "NpHBr6", "space_group": "C2/m", "property": "altermagnetism and spin splitting", "method": {"name": "r²SCAN+rVV10", "program": "dft", "known_error": "Its classing of a given order agreed with a second analysis for all 137 antiferromagnets in our tests, so it is as sure as the calculated order and structure."}, "notes": ["These values belong to the calculated collinear order, which may well not be the real one, and another order would have others.", "In the calculated order, spins are opposed in half of the Np–Np pairs at 6.70 Å and in half at 6.89 Å. The real crystal's pattern can be another.", "The values leave out spin–orbit coupling.", "The remaining notes are on the crystal's structure and ground state.", "A partly filled 5f shell has several states in r²SCAN, and a calculation can end in one that is up to 0.1 eV per atom above the lowest, with another gap and another ranking of the magnetic orders.", "The moments on neptunium are the spins alone, without the orbital moment, which opposes the spin and is usually as large or larger. The real moments on neptunium, and their order, may be quite different, or they may vanish.", "r²SCAN puts the filled 5f levels of neptunium too high and the empty ones too low, so the real gap may be much wider than r²SCAN's, as it was by 1.5 to 2 eV in our tests of three dioxides.", "r²SCAN+rVV10 can choose the wrong magnetic order, or give one to a crystal that really has none."], "values": {"is_altermagnet": false, "largest_spin_moment_within_a_sphere_μB": 2.36}, "structure": {"cell": {"a": 6.884, "b": 11.505, "c": 6.888, "beta": 115.1}, "sites": [["Np", "2a", 0, 0, 0], ["H", "2c", 0, 0, 0.5], ["Br", "4i", 0.2238, 0, 0.7375], ["Br", "8j", 0.2551, 0.1615, 0.2468]], "relaxed_in": "r²SCAN+rVV10", "starting_structure": "a calculated one from the Alexandria database"}, "ground_state": {"method": "r²SCAN+rVV10", "program": "dft", "energy_above_hull_meV_per_atom": 39, "magnetic_order": "antiferromagnetic"}, "notes_on_the_results": {"notes": ["It isn't an altermagnet, since a translation takes one spin's atoms to the other's, which makes the two spins' bands the same at every k-point. None of the orders that were searched is one."]}}